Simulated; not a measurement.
{"step": "CH3F* → CH3* + F*", "face": "W(110)", "about": "Part of a network of reactions for the thermal atomic layer deposition of W on itself. The slab was cut from the crystal at rev-vdW-DF2's lattice (a = 3.172 Å), and is 6.7 Å thick, with its lowest 50% of atoms held. In rev-vdW-DF2's tests of this slab with Cl, CO and an adatom, a finer k-mesh than the energies' moved an energy of adsorption by up to 0.04 eV (2.1%), a wider cell (where the site was the same) by 0.010 eV (0.5%), and more held layers by 0.02 eV (0.8%), where the percentages are of those energies' mean size.", "method": "Plane-wave PAW DFT in our DFT code. rev-vdW-DF2 made the structures and vibrations, from starts that learned potentials proposed, and r²SCAN+rVV10, optB88-vdW and RPBE are single points on those structures. optB88-vdW is close kin to rev-vdW-DF2, so their agreement shows little, and RPBE has no dispersion, so it binds large fragments too weakly. A star marks what is adsorbed. Each fragment is alone in its cell on a clean face, where a film that grows is crowded and rough. Energies are electronic, with no zero-point energy unless they say so. The slab is W64, with its lowest 32 atoms held, in a cell of 1.14 nm² by 25 Å, with a dipole correction. Its k-mesh is 3×3 for structures and 3×3 for energies, which are extrapolated from a Gaussian smearing of 0.2 eV. Each energy had a search for lower electronic states. rev-vdW-DF2's also tested for a magnet, and the other methods have spin only where it found one. Wavenumbers are with the slab held still, so by the reduced mass the stretch of a bond to one of its atoms is too low, by up to about half where that atom is much the lighter. Reactants and products are each at their lowest found, and apart, from runs that aren't among those timed here. Free molecules and solids were relaxed in rev-vdW-DF2 too, in cells and meshes of their own, and each method has one cutoff for them and the slab. Atoms count as bonded within 1.22 times the sum of their covalent radii plus 0.1 Å, and hollows of different stacking aren't told apart.", "search": "The learned potential PET-MAD began 18 scans and 40 guesses with the bonds half made, and refined the lowest, which it also tried at 24 other places. Another learned potential climbed from 32 copies of the lowest tops. DFT tried 3 of the lowest paths, and a lower one may exist. Moves between sites and conformers are taken to be faster than the step. One calculator jumped between all these structures, which is the likely cause of any warning on its trajectory's energy.", "known_errors": ["Against 15 barriers of small molecules on Ru, Rh, Ir and NiAl, derived from measurements (three are those of functionals that match molecular beams, one of them RPBE), the mean absolute error was 0.41 eV (46% of the mean size) in rev-vdW-DF2, 0.50 (55%) in r²SCAN+rVV10, 0.35 (39%) in optB88-vdW and 0.16 (18%) in RPBE. On average rev-vdW-DF2 put the 7 from the gas 0.56 eV (77%) too low, the 5 splittings on the surface 0.29 eV (31%) too low and the 3 recombinations 0.28 eV (22%) too high. In rev-vdW-DF2, 29 differences between them of over 0.2 eV (0.87 on average) were 58% off, and 86% had the right sign. So rev-vdW-DF2 missed our pass mark (0.2 eV and 25%, with differences under 50% off and 85% right in sign). RPBE met it. Trends between faces are barely tested. No measured case had a halogen, a precursor or a large ligand, or was on Mo or a silicide.", "A random 162 steps were searched again on PET-MAD alone, about three times as hard and from another seed. In rev-vdW-DF2 its top was over 0.1 eV lower (about 14% of a typical barrier) in 24, and that much higher in 11. Only 10 of the lower ones were converged saddles that lead to the products, and those were at most 0.5 eV lower.", "As a test of the program alone, VASP made r²SCAN+rVV10 single points on the same structures for 1099 steps of smaller fragments without spin. Its barriers differed from our DFT code's by a mean 0.004 eV (0.6% of their mean size), and by at most 0.03."], "outcome": "The top is a saddle that was converged on DFT's forces, with a negative curvature along its mode. DFT relaxations from its two sides gave the structures before and after it. Those could stop at 0.05 eV/Å, so either may be a shelf and no true minimum.", "top_above_the_reactants_eV": {"rev-vdW-DF2": 0.78, "r²SCAN+rVV10": 0.81, "optB88-vdW": 0.75, "RPBE": 0.87, "range": "0.12 eV, 15% of their mean size (0.06 eV without RPBE)"}, "top_above_the_free_molecule_eV": {"rev-vdW-DF2": 0.44, "r²SCAN+rVV10": 0.35, "optB88-vdW": 0.37, "RPBE": 0.96, "range": "0.61 eV, 115% of their mean size (0.09 eV without RPBE)", "signs": "agree"}, "reaction_energy_eV": {"rev-vdW-DF2": -2.22, "r²SCAN+rVV10": -2.48, "optB88-vdW": -2.12, "RPBE": -1.87, "range": "0.61 eV, 28% of their mean size (0.36 eV without RPBE)", "signs": "agree"}, "rates": {"about": "By transition-state theory, at kT/h over the highest in free energy of the top and the two sides, with no tunnelling, diffusion or count of equivalent paths. Where two fragments meet, a constant is per site, and is to be multiplied by both coverages. The adsorbate's atoms vibrate harmonically on a rigid slab, with imaginary modes and those under 50 cm⁻¹ raised to that, which understates the entropy of what is loosely bound.", "°C": [200, 300, 400], "forward": {"rev-vdW-DF2_zero_point_change_to_the_top_eV": -0.12, "rev-vdW-DF2_prefactor_over_the_top_at_300_°C_per_s": "1.1e+13", "log10_rate_constant_per_s": {"rev-vdW-DF2": [5.9, 7.2, 8.2], "r²SCAN+rVV10": [5.5, 6.9, 7.9], "optB88-vdW": [6.3, 7.5, 8.4], "RPBE": [5.0, 6.4, 7.5], "range": [1.3, 1.1, 0.9], "range_without_RPBE": [0.8, 0.6, 0.5]}}, "backward": {"rev-vdW-DF2_zero_point_change_to_the_top_eV": 0.02, "rev-vdW-DF2_prefactor_over_the_top_at_300_°C_per_s": "4.4e+14", "log10_rate_constant_per_s": {"rev-vdW-DF2": [-17.6, -11.9, -7.9], "r²SCAN+rVV10": [-20.7, -14.4, -10.0], "optB88-vdW": [-16.2, -10.7, -6.9], "RPBE": [-14.8, -9.6, -5.9], "range": [5.9, 4.8, 4.1], "range_without_RPBE": [4.5, 3.7, 3.1]}}, "from_the_gas": {"about": "Of an ideal gas that is trapped at every collision, and then either leaves or takes this step, on 15 sites a nm².", "collisions_per_site_and_s_at_10_Pa": [14000.0, 13000.0, 12000.0], "log10_chance_per_collision": {"rev-vdW-DF2": [-5.9, -5.0, -4.4], "r²SCAN+rVV10": [-4.9, -4.2, -3.7], "optB88-vdW": [-5.1, -4.4, -3.8], "RPBE": [-11.5, -9.6, -8.2], "range": [6.6, 5.4, 4.5], "range_without_RPBE": [1.0, 0.8, 0.7]}}}, "in_rev-vdW-DF2": {"apart": {"CH3F*": "F to 1 W", "CH3*": "C to 3 W", "F*": "F to 2 W"}, "along_the_path": {"before": {"eV_against_the_top_on_the_structures_mesh": -0.77, "parting_C1–F5_Å": 1.43, "bonded": "F to 1 W"}, "top": {"eV_against_the_top_on_the_structures_mesh": 0.0, "parting_C1–F5_Å": 1.92, "bonded": "F to 2 W"}, "after": {"eV_against_the_top_on_the_structures_mesh": -2.98, "parting_C1–F5_Å": 3.42, "bonded": "C to 3 W; F to 2 W"}}, "at_the_top": {"bonds_to_the_slab_Å": {"F5–W(s)": [2.26, 2.31]}, "own_bonds_Å": {"C1–H2": 1.09, "C1–H3": 1.09, "C1–H4": 1.09}, "bader_charge_e": -0.37, "bader_charges_e": {"C1": 0.08, "H2": 0.08, "H3": 0.07, "H4": 0.08, "F5": -0.67}, "work_function_eV": {"clean": 5.02, "with_it": 4.44}, "d_band_centre_of_the_bonded_atoms_when_clean_eV": 0.0, "moment_of_the_cell_μB": 0.34, "largest_move_of_a_slab_atom_Å": 0.05, "wavenumbers_cm-1": "497i 35 57 70 132 164 251 646 679 984 1366 1370 3017 3184 3203", "structure_Å": "C1 0.00 0.00 3.47; H2 -0.88 0.44 3.93; H3 -0.07 -1.01 3.07; H4 0.98 0.37 3.75; F5 -0.13 0.99 1.83; W(s) -1.57 0.84 0.04; W(s) 1.22 0.79 0.03"}}, "notes": ["No barrier was sought between the gas and its adsorbed state."], "run_times": ["a search for a fragment's poses with the learned potential PET-MAD (69 atoms): 119 s on 16 vCPUs (AMD EPYC).", "a search for a step's saddles with the learned potential PET-MAD (69 atoms): 1,524 s on 16 vCPUs (AMD EPYC).", "rev-vdW-DF2 search for a saddle and its ends in our DFT code, with the learned potential PET-MAD choosing the steps, 3 runs (69 atoms): 3,033 to 3,432 s each on 16 vCPUs (Intel Xeon).", "rev-vdW-DF2 relaxation of a slab in our DFT code (64 atoms): 78 s on 16 vCPUs (Intel Xeon).", "rev-vdW-DF2 single point on a slab in our DFT code, with a search for lower electronic states, 4 runs (64 to 69 atoms): 122 to 382 s each on 16 vCPUs (AMD EPYC, Intel Xeon).", "r²SCAN+rVV10 single point on a slab in our DFT code, with a search for lower electronic states, 3 runs (64 to 69 atoms): 151 to 1,082 s each on 16 vCPUs (AMD EPYC, Intel Xeon).", "optB88-vdW single point on a slab in our DFT code, with a search for lower electronic states, 3 runs (64 to 69 atoms): 45 to 624 s each on 16 vCPUs (AMD EPYC, Intel Xeon).", "RPBE single point on a slab in our DFT code, with a search for lower electronic states, 3 runs (64 to 69 atoms): 29 to 224 s each on 16 vCPUs (AMD EPYC).", "searches for saddles and their ends with a learned potential, and not DFT (69 atoms): 21 s on one shared H100.", "rev-vdW-DF2 force constants of an adsorbate by finite differences in our DFT code, 2 runs (69 atoms): 1,118 to 1,858 s each on 16 vCPUs (AMD EPYC)."]}